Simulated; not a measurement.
{"title": "Hydrogen abstraction by a radical, on β-Si₃N₄(0001) with 6.0 NH₂ and 6.0 NH per nm²: first SiH₂(NHtBu)₂ binds at N–H and loses NHtBu as tBuNH₂; and in this step the radical N takes a hydrogen from the grafted group's central atom", "sort": "hydrogen abstraction by a radical", "process": "Steps of this sort occur in a plasma's half-cycle of atomic layer deposition. These molecules and this surface are one of many combinations that were calculated for comparison, and need not be a working process.", "equation": "N–SiH₂(NHtBu)* + N → N–SiH(NHtBu)* + NH", "notation": "A star marks what is bound to the surface. The atoms before a grafted atom count the surface's hydrogens that its ligands have taken, and it may be bonded to more. NHtBu is tert-butylamido.", "surface": "β-Si₃N₄(0001) with 6.0 NH₂ and 6.0 NH per nm², carrying the product of N–H* + SiH₂(NHtBu)₂ → N–SiH₂(NHtBu)* + tBuNH₂. Its Si atom is bonded to one NH of the face's own", "molecules": ["SiH₂(NHtBu)₂, bis(tert-butylamino)silane (BTBAS)", "N, nitrogen atom"], "series": [{"series": "on β-Si₃N₄(0001) with 6.0 NH₂ and 6.0 NH per nm²: first SiH₂(NHtBu)₂ binds at N–H and loses NHtBu as tBuNH₂; and in this step the radical R takes a hydrogen from the grafted group's central atom", "what_changes": "the radical R", "here": "N"}], "method": {"slab": "The slab was cut from the bulk crystal, with five atomic planes. Its lowest layers are held at the bulk's places, and their cut bonds are capped with H. Its top was annealed with the learned potential PET-MAD-S 1.6, and r²SCAN+rVV10 then chose among several forms. The cell has r²SCAN+rVV10's own lattice constants. The crystal's own narrow channels run straight through the slab, to its held back. For this record DFT relaxed all but the 60 held atoms of the slab's 176 (Si₄₆C₄H₅₆N₇₀), in a periodic cell of 13.16 by 13.16 Å at 120° (1.50 nm²) that is 27.5 Å high. Any DFT that went into making the slab beforehand, as for its lattice constants, was done in our DFT code, another plane-wave PAW code.", "dft": "Plane-wave PAW DFT in VASP 6.6.1, with a cutoff of 500 eV, the Γ point alone, Gaussian smearing of 0.01 eV and a dipole correction. Each gas is one molecule in a box, at the same cutoff. The PAW datasets are VASP's C_GW_new, H_GW, N_GW_new and Si, whose projectors are applied in real space on slabs. Structures were converged on r²SCAN+rVV10's own forces, to 0.03 eV/Å unless a doubt says otherwise, by our optimiser, in which a learned potential only chooses the next point. Each energy is then a single point from a fresh start, with its total moment held at a whole number. Where a closed shell on a slab had orbitals that polarise easily, or a narrow gap, a start with opposed moments was tried too, and a triplet if that won, if the gap was narrow or, in r²SCAN+rVV10, if one atom had filled and empty levels close together. A molecule with a small gap was tried at other total moments. Other methods began from r²SCAN+rVV10's moments, and on a slab kept an open shell's total. The lowest state is given, and that search can miss a lower one. The values in HSE06-D3(BJ), rev-vdW-DF2 and RPBE are such single points on r²SCAN+rVV10's structures, and not those methods' own minima or saddles. RPBE has no dispersion term, so can put a state that dispersion binds, as it does a large adsorbed molecule, far too high. Short launches in RPBE start each run, seed its spins, and print the charges of r²SCAN+rVV10's orbitals, which they then hold still. Their energies and forces, of which VASP can warn, aren't used.", "search": "The radical was set down by rule at the 2 most open sites, and the path was sought in DFT from there, with no wider search. Each saddle has a negative curvature in DFT, and was followed down on both sides. Another path, or another reaction altogether, may exist.", "clusters": "A value “on a cluster” is the slab's in HSE06-D3(BJ), plus the named method's less HSE06-D3(BJ)'s on H6N3Si, which is cut from each structure around the reacting atoms, with H on its 2 cut bonds. A gas is its own cluster. Those runs are PySCF's, all-electron and scalar-relativistic (X2C), with density fitting and no counterpoise correction. The functionals are in x2c-TZVPPall with added diffuse functions, and the VV10 and rVV10 terms are evaluated on densities that were converged without them. CCSD(T) is on restricted Hartree–Fock orbitals in x2c-TZVPPall, with a frozen core, and without the empty natural orbitals that MP2 and HSE06 hardly fill. MP2 adds those orbitals and the step to x2c-QZVPPall with diffuse functions, without extrapolating. Whatever the cluster leaves out, such as most of a molecule's binding by dispersion, stays the hybrid's. In six other cases, ωB97M-V's values on a cluster lay a mean 0.07 eV (6%) from its values on the whole slab in our DFT code, mostly binding more, and 0.19 eV (25%) for one adsorption.", "zero_point_terms": "They are harmonic, from the vibrations of 8 atoms at and around the reacting bonds, with all the others held. Each is for r²SCAN+rVV10's own states, and needn't suit a method whose value is between others. DFT's are from central differences of 0.03 Å, which soften the turning of an X–H, so that a free H₂'s or HF's reads up to about 200i cm⁻¹. "}, "known_errors": ["This sort of step hasn't been checked against measurements. Where 17 of our saddles' energies from the gas were set against experiments, mostly for small molecules on silicon and metals, r²SCAN+rVV10 was off by 0.38 eV on average (70% of their mean size), and too low in 16. On the same structures the error was 0.30 eV (55%) in rev-vdW-DF2, 0.28 eV (51%) in RPBE. These checks, and any counts of repeated searches, are from calculations in our DFT code, another code. On our DFT code's structures for 81 cases, VASP's barriers and energies differed from that code's by a mean 0.016 eV in r²SCAN+rVV10 (1.4% of their mean size), by 0.009 eV or less in HSE06-D3(BJ) and RPBE (under 1%), and by 0.031 eV in rev-vdW-DF2 (3%). In the 38 quickest of 64 cases that were repeated whole, r²SCAN+rVV10's values differed by a median 0.013 eV (1%). But three of those searches ended with another path or site, and had values up to fourfold, or 1.5 eV, apart.", "In our DFT code, a finer k-mesh moved barriers and reaction energies by under 0.01 eV on average (under 1%), and by 0.17 eV at most.", "Energies are electronic ones, extrapolated to no smearing, with no zero-point, thermal or entropy terms and no spin–orbit coupling. They hold for this slab and coverage, and the slab's size wasn't varied for this case."], "reacting_bonds": {"site_and_mechanism": "from a SiH₂ bonded to two N", "bonds_to_form": ["N177–H161"], "bonds_to_break": ["Si159–H161"]}, "outcome": "One saddle was found on the path. The path's largest rise is from the path's start to the products apart.", "values": [{"quantity": "barrier", "definition": "The energy of the saddle less that of the path's start.", "eV": {"r²SCAN+rVV10": 0.46, "CCSD(T) on a cluster": null, "HSE06-D3(BJ)": 0.47, "rev-vdW-DF2": 0.34, "RPBE": 0.21, "ωB97M-V on a cluster": null}, "agreement": "The slab's 3 methods with dispersion span 0.13 eV, or 28% of r²SCAN+rVV10's value.", "zero_point_term_to_add_eV": {"r²SCAN+rVV10": -0.12}}, {"quantity": "saddle's energy from the gas", "definition": "The energy of the saddle less that of the reactants apart. It's negative where the saddle lies below the gas's level.", "eV": {"r²SCAN+rVV10": 0.29, "CCSD(T) on a cluster": null, "HSE06-D3(BJ)": 0.35, "rev-vdW-DF2": 0.13, "RPBE": 0.26, "ωB97M-V on a cluster": null}, "agreement": "The slab's 3 methods with dispersion agree on the sign, and span 0.22 eV, or 76% of r²SCAN+rVV10's value. RPBE, without dispersion, has the same sign as r²SCAN+rVV10.", "zero_point_term_to_add_eV": {"r²SCAN+rVV10": -0.11}}, {"quantity": "reverse barrier", "definition": "The energy of the saddle less that of the path's end.", "eV": {"r²SCAN+rVV10": 0.21, "CCSD(T) on a cluster": null, "HSE06-D3(BJ)": 0.3, "rev-vdW-DF2": 0.17, "RPBE": 0.22, "ωB97M-V on a cluster": null}, "agreement": "The slab's 3 methods with dispersion span 0.13 eV, or 62% of r²SCAN+rVV10's value.", "zero_point_term_to_add_eV": {"r²SCAN+rVV10": -0.09}}, {"quantity": "largest rise", "definition": "Each method's own largest rise from one state to a later one, between the reactants and the products, among the states that it calculated. In r²SCAN+rVV10 it's from the path's start to the products apart.", "eV": {"r²SCAN+rVV10": 0.53, "CCSD(T) on a cluster": null, "HSE06-D3(BJ)": 0.47, "rev-vdW-DF2": 0.44, "RPBE": 0.26, "ωB97M-V on a cluster": null}, "agreement": "The slab's 3 methods with dispersion span 0.09 eV, or 17% of r²SCAN+rVV10's value.", "zero_point_term_to_add_eV": {"r²SCAN+rVV10": -0.07}}, {"quantity": "adsorption energy", "definition": "The energy of the path's start less that of the reactants apart. It's negative where the gas binds, before it reacts. That state is only where the aimed path led, and no other place was searched.", "eV": {"r²SCAN+rVV10": -0.17, "CCSD(T) on a cluster": null, "HSE06-D3(BJ)": -0.12, "rev-vdW-DF2": -0.21, "RPBE": 0.06, "ωB97M-V on a cluster": null}, "agreement": "The slab's 3 methods with dispersion agree on the sign, and span 0.09 eV, or 53% of r²SCAN+rVV10's value. RPBE, without dispersion, has the opposite sign to r²SCAN+rVV10.", "zero_point_term_to_add_eV": {"r²SCAN+rVV10": 0.01}}, {"quantity": "reaction energy", "definition": "The energy of the products apart less that of the reactants apart. It's negative where the step releases energy. The surface after was relaxed from this path's end, and may not be in its lowest form.", "eV": {"r²SCAN+rVV10": 0.36, "CCSD(T) on a cluster": null, "HSE06-D3(BJ)": 0.3, "rev-vdW-DF2": 0.24, "RPBE": 0.1, "ωB97M-V on a cluster": null}, "agreement": "The slab's 3 methods with dispersion agree on the sign, and span 0.12 eV, or 33% of r²SCAN+rVV10's value. RPBE, without dispersion, has the same sign as r²SCAN+rVV10.", "zero_point_term_to_add_eV": {"r²SCAN+rVV10": -0.06}}, {"quantity": "reaction energy to the lowest product found", "definition": "The same equation's energy, to the lowest product of a separate search over sites and conformers, which a learned potential proposed and DFT relaxed. No path to that product was calculated. This case's series take this value. Its route or site, before it relaxed: from a SiH₂ bonded to two N. In it Si159 is bonded to H160, N134 and N166.", "eV": {"r²SCAN+rVV10": 0.29, "HSE06-D3(BJ)": 0.22, "rev-vdW-DF2": 0.14, "RPBE": -0.15}, "agreement": "The slab's 3 methods with dispersion agree on the sign, and span 0.15 eV, or 52% of r²SCAN+rVV10's value. RPBE, without dispersion, has the opposite sign to r²SCAN+rVV10."}, {"quantity": "reaction energy before anything leaves", "definition": "The energy of the path's end less that of the reactants apart.", "eV": {"r²SCAN+rVV10": 0.08, "CCSD(T) on a cluster": null, "HSE06-D3(BJ)": 0.05, "rev-vdW-DF2": -0.04, "RPBE": 0.04, "ωB97M-V on a cluster": null}, "agreement": "The slab's 3 methods with dispersion disagree on the sign, and span 0.12 eV. RPBE, without dispersion, has the same sign as r²SCAN+rVV10.", "zero_point_term_to_add_eV": {"r²SCAN+rVV10": -0.01}}, {"quantity": "desorption energy of what leaves", "definition": "The energy of the products apart less that of the path's end. It includes the surface's relaxation afterwards, and no barrier to it was searched for.", "eV": {"r²SCAN+rVV10": 0.28, "CCSD(T) on a cluster": null, "HSE06-D3(BJ)": 0.24, "rev-vdW-DF2": 0.28, "RPBE": 0.06, "ωB97M-V on a cluster": null}, "agreement": "The slab's 3 methods with dispersion agree on the sign, and span 0.04 eV, or 14% of r²SCAN+rVV10's value. RPBE, without dispersion, has the same sign as r²SCAN+rVV10.", "zero_point_term_to_add_eV": {"r²SCAN+rVV10": -0.04}}], "rate_constants": {"about": "log₁₀ of rates in s⁻¹ over one saddle at one site, by harmonic transition-state theory. Each takes its method's energies, and r²SCAN+rVV10's quantum vibrations of the atoms that the zero-point terms cover, with those under 50 cm⁻¹ raised to that. The spread is that of the methods with dispersion. It isn't the whole error, since tunnelling, other paths, anharmonic motion and the other atoms' entropy are left out. None is given where a barrier is too low for the theory, or from a molecule that the method binds by under 3kT. They haven't been checked against measurements, and aren't rates of growth or etching.", "tables": [{"of": "From the gas over the saddle. It's for a free site and an ideal gas at 1 Torr, and holds while adsorbed molecules mostly desorb again. None is given where they would mostly fill the site.", "rates": [{"celsius": 100, "log10_per_second": {"r²SCAN+rVV10": 2.3, "HSE06-D3(BJ)": 1.4, "rev-vdW-DF2": 4.4, "RPBE": 2.6}, "spread_in_decades": 3.0}, {"celsius": 200, "log10_per_second": {"r²SCAN+rVV10": 2.9, "HSE06-D3(BJ)": 2.2, "rev-vdW-DF2": 4.6, "RPBE": 3.2}, "spread_in_decades": 2.4}, {"celsius": 300, "log10_per_second": {"r²SCAN+rVV10": 3.3, "HSE06-D3(BJ)": 2.7, "rev-vdW-DF2": 4.7, "RPBE": 3.5}, "spread_in_decades": 2.0}, {"celsius": 400, "log10_per_second": {"r²SCAN+rVV10": 3.6, "HSE06-D3(BJ)": 3.1, "rev-vdW-DF2": 4.8, "RPBE": 3.8}, "spread_in_decades": 1.7}]}, {"of": "From the path's start over the saddle. The molecule can desorb instead, so this doesn't rank gases by how readily they react.", "rates": [{"celsius": 100, "log10_per_second": {"r²SCAN+rVV10": 7.8, "HSE06-D3(BJ)": 7.6, "rev-vdW-DF2": 9.5, "RPBE": null}, "spread_in_decades": 1.9}, {"celsius": 200, "log10_per_second": {"r²SCAN+rVV10": 8.8, "HSE06-D3(BJ)": null, "rev-vdW-DF2": 10.1, "RPBE": null}}, {"celsius": 300, "log10_per_second": {"r²SCAN+rVV10": 9.5, "HSE06-D3(BJ)": null, "rev-vdW-DF2": 10.6, "RPBE": null}}, {"celsius": 400, "log10_per_second": {"r²SCAN+rVV10": null, "HSE06-D3(BJ)": null, "rev-vdW-DF2": 10.9, "RPBE": null}}]}, {"of": "Backwards from the path's end over the saddle. The molecule can desorb instead, so this doesn't rank gases by how readily they react.", "rates": [{"celsius": 100, "log10_per_second": {"r²SCAN+rVV10": 10.3, "HSE06-D3(BJ)": 9.1, "rev-vdW-DF2": 10.8, "RPBE": null}, "spread_in_decades": 1.7}, {"celsius": 200, "log10_per_second": {"r²SCAN+rVV10": 10.6, "HSE06-D3(BJ)": 9.7, "rev-vdW-DF2": 11.0, "RPBE": null}, "spread_in_decades": 1.3}, {"celsius": 300, "log10_per_second": {"r²SCAN+rVV10": 10.8, "HSE06-D3(BJ)": 10.0, "rev-vdW-DF2": 11.1, "RPBE": null}, "spread_in_decades": 1.1}, {"celsius": 400, "log10_per_second": {"r²SCAN+rVV10": 10.9, "HSE06-D3(BJ)": 10.3, "rev-vdW-DF2": 11.2, "RPBE": null}, "spread_in_decades": 0.9}]}]}, "notes": ["CCSD(T) on a cluster gave no energy for the arriving gas, the path's start, the saddle, the path's end and the leaving gas. A closed shell or a doublet on the cluster can't stand for the slab's spin.", "ωB97M-V on a cluster gave no energy for the arriving gas, the path's start, the saddle, the path's end and the leaving gas. A closed shell or a doublet on the cluster can't stand for the slab's spin.", "HSE06-D3(BJ)'s exact exchange is on VASP's coarser grid (PRECFOCK = Fast). "], "states": {"about": "All of these are r²SCAN+rVV10's, unless a key names another method. An atom's number is its place in the cell, and a bonded neighbour is any atom within about 1.3 times the sum of the covalent radii, which at a saddle can be a mere contact. Energies count from the surface before the step, with any arriving gas far away. An imaginary wavenumber is from DFT's curvature along a direction that the optimiser's model gave, so its size is roughly a lower limit. Stiff vibrations are the harmonic ones above 1300 cm⁻¹, of the atoms around the reacting bonds alone. An atom's moment is that within its Voronoi cell. A slab's gap and edges are those of the whole thin slab at its k-points, surface states and underside included, so they aren't the material's own. Where a molecule has no bound empty level, its LUMO is a state of its box. The dipole is the whole cell's, and is positive where its positive end is on top. Bader's charges are from VASP's smooth valence density, in basins that critic2 found, and in tests lay up to 0.23 e from those of our DFT code (about 6% of Si's, and 10% of H's). ", "in_order": [{"state": "the surface before the step", "is": "a minimum", "lengths_Å": {"Si159–H161": 1.49}, "stiff_vibrations_per_cm": [1348, 2138, 2162, 3381, 3543], "bonded_neighbours_Å": {"Si159": "H160 1.49, H161 1.49, N166 1.71, N134 1.71", "H161": "Si159 1.49"}, "bader_charges_e": {"Si159": 2.88, "H161": -0.68}, "gap_eV": {"r²SCAN+rVV10": 3.77, "HSE06-D3(BJ)": 4.18}, "band_edges_from_the_vacuum_eV": {"r²SCAN+rVV10": {"highest_filled": -4.35, "lowest_empty": -0.59}, "HSE06-D3(BJ)": {"highest_filled": -4.97, "lowest_empty": -0.79}}, "dipole_e_Å": 0.66}, {"state": "the arriving gas", "is": "an atom of N", "bonded_neighbours_Å": {"N177": "none"}, "bader_charges_e": {"N177": 0.0}, "moments_muB": {"molecule": 3.0, "N177": 3.0}}, {"state": "the path's start", "is": "a minimum", "energy_eV": -0.17, "lengths_Å": {"N177–H161": 3.03, "Si159–H161": 1.49}, "stiff_vibrations_per_cm": [1347, 2141, 2174, 3400, 3552], "bonded_neighbours_Å": {"Si159": "H160 1.49, H161 1.49, N166 1.71, N134 1.72", "H161": "Si159 1.49", "N177": "none"}, "bader_charges_e": {"Si159": 2.88, "H161": -0.67, "N177": -0.06}, "moments_muB": {"cell": 3.0, "N177": 2.86}, "gap_eV": {"r²SCAN+rVV10": 1.99, "HSE06-D3(BJ)": 3.02}, "dipole_e_Å": 0.61}, {"state": "the saddle", "is": "a saddle", "energy_eV": 0.29, "lengths_Å": {"N177–H161": 1.29, "Si159–H161": 1.79}, "angles_deg": {"Si159–H161–N177": 177}, "imaginary_wavenumber_per_cm": 1266, "stiff_vibrations_per_cm": [1340, 2120, 3365, 3540], "bonded_neighbours_Å": {"Si159": "H160 1.50, H161 1.79, N166 1.71, N134 1.71", "H161": "N177 1.29, Si159 1.79", "N177": "H161 1.29"}, "bader_charges_e": {"Si159": 2.45, "H161": -0.04, "N177": -0.27}, "moments_muB": {"cell": 3.0, "N177": 2.29, "H161": 0.24, "Si159": 0.21}, "gap_eV": {"r²SCAN+rVV10": 1.63, "HSE06-D3(BJ)": 2.64}, "dipole_e_Å": 0.55}, {"state": "the path's end", "is": "a minimum", "energy_eV": 0.08, "lengths_Å": {"N177–H161": 1.05, "Si159–H161": 3.09}, "stiff_vibrations_per_cm": [1334, 2086, 3140, 3367, 3544], "bonded_neighbours_Å": {"Si159": "H160 1.50, N166 1.71, N134 1.72", "H161": "N177 1.05", "N177": "H161 1.05"}, "bader_charges_e": {"Si159": 2.18, "H161": 0.37, "N177": -0.43}, "moments_muB": {"cell": 3.0, "N177": 1.83, "Si159": 0.53, "H161": 0.22, "N134": 0.11}, "gap_eV": {"r²SCAN+rVV10": 1.43, "HSE06-D3(BJ)": 2.3}, "dipole_e_Å": 0.55}, {"state": "the surface after the step", "is": "a minimum", "stiff_vibrations_per_cm": [1333, 2091, 3381, 3544], "bonded_neighbours_Å": {"Si159": "H160 1.50, N166 1.71, N134 1.72"}, "bader_charges_e": {"Si159": 2.17}, "moments_muB": {"cell": 1.0, "Si159": 0.6, "N134": 0.11}, "gap_eV": {"r²SCAN+rVV10": 2.2, "HSE06-D3(BJ)": 2.78}, "band_edges_from_the_vacuum_eV": {"r²SCAN+rVV10": {"highest_filled": -4.03, "lowest_empty": -1.82}, "HSE06-D3(BJ)": {"highest_filled": -4.43, "lowest_empty": -1.65}}, "dipole_e_Å": 0.63}, {"state": "the leaving gas", "is": "a molecule of NH", "lengths_Å": {"N177–H161": 1.04}, "stiff_vibrations_per_cm": [3249], "bonded_neighbours_Å": {"H161": "N177 1.04", "N177": "H161 1.04"}, "bader_charges_e": {"H161": 0.37, "N177": -0.37}, "moments_muB": {"molecule": 2.0, "N177": 1.85, "H161": 0.15}, "homo_lumo_gap_eV": {"r²SCAN+rVV10": 5.1, "HSE06-D3(BJ)": 6.36}}]}, "structures": {"about": "Positions in Å of the reacting groups and the atoms that hold them, with the vacuum along +z. The slab is periodic in its plane, so two bonded atoms may be printed a cell apart. The minima and saddles are r²SCAN+rVV10's.", "the path's start": "N134 2.00 8.95 14.44; Si159 1.93 9.56 16.04; H160 3.01 10.58 16.18; H161 0.65 10.24 16.37; N166 2.04 8.33 17.23; N177 -2.13 11.36 15.89", "the saddle": "N134 1.98 8.95 14.43; Si159 1.80 9.55 16.03; H160 2.75 10.70 16.21; H161 0.18 10.19 16.41; N166 1.96 8.33 17.21; N177 -0.99 10.62 16.76", "the path's end": "N134 1.97 8.96 14.45; Si159 1.73 9.59 16.03; H160 2.66 10.75 16.20; H161 -1.09 10.84 16.16; N166 1.90 8.39 17.23; N177 -2.08 11.14 16.32"}, "run_times": ["search for the lowest product with the learned potential PET-MAD and D3(BJ), 2 runs (177 to 192 atoms): 503 to 765 s each on 16 vCPUs (AMD EPYC, Intel Xeon).", "first guesses at the step's saddles with the learned potential PET-MAD and D3(BJ) (192 atoms): 577 s on 16 vCPUs (Intel Xeon).", "relaxations with a learned potential, and not DFT (176 atoms): 79 s on one shared H100.", "checks of the proposed structures with the learned potential PET-MAD and D3(BJ) (192 atoms): 125 s on 8 vCPUs (AMD EPYC).", "single points of a molecule or a capped cluster in HSE06-D3(BJ), ωB97M-V, r²SCAN+rVV10, in a triple-zeta basis, in PySCF, 2 runs (8 to 9 atoms): 27 to 57 s each on 8 vCPUs (AMD EPYC).", "CCSD(T) of a molecule or a capped cluster in a triple-zeta basis, with MP2 in a quadruple-zeta one, in PySCF, 2 runs (8 to 9 atoms): 19 to 49 s each on 8 vCPUs (AMD EPYC)."]}